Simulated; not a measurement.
{"formula": "CaAg2Zn9", "space_group": "R-3m", "property": "Bader charges", "method": {"name": "r²SCAN, with Bader's analysis of the density", "program": "our DFT code", "known_error": "In our tests on over 100 crystals, our DFT code's and VASP's mean charges of an element differed by 0.01 e in the median, and by about 0.3 e at most, in perchlorates, where our DFT code's match a calculation with all the electrons."}, "notes": ["Sites are numbered by element in the order of the structure's list, and are given only where an element's atoms differ by 0.05 e or more.", "A Bader charge is not an oxidation state: in a salt it's usually smaller, and in an alloy it also counts how the atoms share the space.", "Our own script averages the atoms' charges, and gives any maximum of the density on a bond between two like atoms of a non-metal or metalloid to those atoms.", "Electrons between the atoms, as in an electride, count as an atom's unless the density has a maximum there."], "structure": {"cell": {"a": 5.15, "c": 24.822}, "sites": [["Ca", "3a", 0, 0, 0], ["Ag", "6c", 0, 0, 0.1404], ["Zn", "3b", 0, 0, 0.5], ["Zn", "6c", 0, 0, 0.3334], ["Zn", "18h", 0.1641, 0.8359, 0.2468]], "relaxed_in": "r²SCAN", "starting_structure": "a calculated one from the Alexandria database"}, "values": {"mean_charges_e": {"Ca": 1.35, "Ag": -0.18, "Zn": -0.11}, "charges_of_unlike_sites_e": {"Zn1": 0.02, "Zn2": -0.32, "Zn3": -0.06}, "mean_basin_volumes_Å3": {"Ca": 13.4, "Ag": 19.8, "Zn": 15.2}}, "ground_state": {"method": "r²SCAN", "program": "our DFT code", "energy_above_hull_meV_per_atom": 33, "magnetic_order": "none"}, "run_times": {"this_property": ["Our DFT code, r²SCAN single point with Bader charges (12 atoms, 500 k-points): 31 s on 4 vCPUs (AMD EPYC)."]}}